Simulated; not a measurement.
{"material": "amorphous Sb₅₅Te₄₀S₅", "family": "selector and phase-change alloys", "design": {"base": "Sb", "second": "S", "second_percent": 5, "third": "Te", "third_percent": 40, "fourth": null, "fourth_percent": 0}, "nominal_atomic_percent": {"S": 5.0, "Sb": 55.0, "Te": 40.0}, "method": "One cell of this glass, which learned potentials quenched from the melt and DFT then relaxed. One cell's values scatter about the glass's. The melts were cooled under a load, which was chosen to bring six trial glasses near their measured densities. So fast a quench leaves more disorder than a real glass has, and the composition may really crystallise or unmix. VASP then calculated the cells in r²SCAN+rVV10 at one k-point, without spin. A cell counts as relaxed if no force is over 0.15 eV/Å. A learned potential proposes how the ions follow a strain or a field, and directions in which it slides are pinned. That can leave one cell's modulus a fifth too high. The moduli are Voigt's averages, an upper bound. Neighbours are counted within 0.4 Å of the sum of their covalent radii but not across four-membered rings, and their means are over the atoms. The mean bond length averages each kind of bond's median. The formation energy is from the elements' crystals and molecules, whose runs had their own cutoff and k-meshes, with no correction. The electrons' responses are plain r²SCAN's. The spectrum is of independent electrons on a finer mesh, with the empty bands raised by HSE06's shift. Tauc's line is fitted where α is 100,000 to 400,000 per cm. The index is at 1550 nm, from that spectrum alone. The index leaves out the defects' absorption, below the Tauc gap or under 0.25 eV in r²SCAN. A nearly gapless cell's index can be a fifth from the others'.", "check_against_measurements": {"summary": "Against measurements on chalcogenide films and glasses, this method's mean error, and its root-mean-square error in a change, were: density 3% low and 4% (32 cases, and 1 with no value); Young's modulus 14% low and 20% (32 cases); index 7% high and 11% (18 cases); dielectric constant κ 4% high and 24% (8 cases, and 2 with no value); Tauc gap 22% low and 29% (27 cases). Over amorphous materials of all sorts, they were 1% high and 2% for 50 bond lengths, and 1% high and 13% for 53 coordination numbers. Between like materials the Tauc gap did no better than predicting no change. There were too few cases to judge dielectric constant κ. No formation energy or thermal conductivity was compared.", "properties": {"density": {"bar": "met", "least_change_taken_as_resolved": "10%"}, "Young's modulus": {"bar": "missed, with an error in a change of 20%, against a bar of 13% and 44% for predicting no change", "least_change_taken_as_resolved": "22%"}, "refractive index": {"bar": "missed, with an error in a change of 11%, against a bar of 3.5% and 22% for predicting no change", "least_change_taken_as_resolved": "13%"}, "mean bond length": {"bar": "missed, with an error in a change of 2.7% among films, against a bar of 2% and 22% for predicting no change", "least_change_taken_as_resolved": "4%"}, "mean coordination number": {"bar": "missed, with an error in a change of 13% (15% among films), against a bar of 10% and 69% for predicting no change", "least_change_taken_as_resolved": "17%"}}, "failed": {"Tauc gap, between like materials": "an error in a change of 29%, against a bar of 9% and 24% for predicting no change"}}, "atoms_in_the_cell": {"S": 5, "Sb": 54, "Te": 39}, "density_g_per_cm3": 5.836, "youngs_modulus_gpa": 24.23, "mean_coordination": 2.673, "mean_bond_length_angstrom": 2.865, "formation_energy_ev_per_atom": 0.02, "refractive_index": 5.161, "tauc_gap_ev": 0.615, "bulk_modulus_gpa": 18.583, "shear_modulus_gpa": 9.445, "electronic_dielectric_constant": 20.777, "hse06_gap_between_levels_at_gamma_ev": 0.614, "failures": [], "structure_from_the_learned_potential": {"cubic_cell_side_angstrom": 14.695, "positions_angstrom": {"S": [[0.54, 9.217, 3.65], [5.688, 14.462, 6.316], [7.847, 3.397, 11.607], [5.579, 9.467, 13.292], [2.517, 4.381, 8.563]], "Sb": [[7.581, 0.287, 2.06], [3.593, 13.566, 0.247], [10.341, 8.17, 9.278], [3.142, 1.456, 13.605], [5.345, 11.581, 11.702], [0.215, 6.953, 6.752], [11.405, 4.069, 4.54], [9.162, 13.992, 11.851], [11.777, 0.898, 7.273], [5.759, 1.003, 12.464], [4.969, 12.457, 4.127], [9.703, 10.412, 6.874], [4.187, 3.786, 10.285], [10.838, 6.105, 7.303], [14.666, 1.092, 0.25], [4.058, 6.366, 6.557], [9.774, 3.836, 13.077], [13.606, 2.807, 5.951], [8.081, 4.635, 2.34], [2.275, 6.837, 8.781], [13.933, 12.877, 10.556], [11.539, 14.495, 10.074], [3.431, 8.002, 14.479], [1.722, 0.607, 3.705], [4.066, 3.054, 1.131], [8.153, 14.544, 6.443], [2.375, 7.654, 3.207], [0.165, 6.412, 11.619], [7.808, 1.297, 8.942], [12.183, 11.244, 9.015], [11.847, 4.025, 11.127], [1.195, 9.756, 6.031], [8.159, 12.1, 8.666], [1.813, 5.376, 4.925], [5.286, 1.996, 5.212], [6.529, 10.567, 0.649], [10.452, 12.237, 1.196], [4.418, 9.793, 9.578], [8.105, 5.601, 5.795], [2.277, 8.438, 11.906], [13.003, 1.523, 11.812], [9.268, 7.623, 3.969], [4.76, 0.34, 2.78], [13.713, 8.68, 0.762], [2.693, 13.59, 7.723], [13.117, 6.258, 3.763], [12.275, 0.54, 1.848], [7.514, 9.563, 5.266], [4.595, 5.387, 13.781], [14.619, 14.47, 8.256], [11.717, 8.136, 5.478], [10.632, 11.48, 12.217], [10.768, 12.479, 5.15], [7.962, 5.291, 10.004]], "Te": [[9.618, 6.926, 11.793], [12.945, 8.509, 12.759], [3.954, 9.026, 5.532], [5.156, 14.337, 10.096], [6.223, 3.411, 7.934], [8.562, 1.833, 4.461], [5.663, 11.382, 7.545], [11.583, 6.97, 1.498], [13.291, 4.908, 8.128], [2.626, 12.526, 12.417], [13.201, 8.629, 9.288], [2.217, 4.415, 12.426], [6.15, 8.148, 2.085], [2.556, 1.865, 6.203], [13.375, 4.647, 13.471], [2.108, 12.561, 5.128], [13.602, 0.224, 4.347], [0.542, 1.901, 10.053], [10.144, 2.932, 8.392], [7.553, 6.543, 0.27], [7.203, 7.575, 7.593], [12.642, 12.516, 14.014], [6.712, 13.465, 14.044], [5.392, 6.328, 10.777], [7.993, 11.978, 3.411], [13.348, 11.924, 6.529], [10.253, 1.007, 13.823], [0.954, 6.567, 0.793], [3.873, 10.932, 1.919], [0.929, 13.342, 1.33], [7.021, 2.708, 0.531], [12.013, 10.954, 3.126], [1.062, 2.991, 2.112], [9.558, 9.967, 14.419], [7.974, 10.25, 10.734], [1.914, 11.012, 9.015], [11.609, 3.261, 1.825], [5.775, 5.19, 3.956], [0.551, 10.407, 12.914]]}}, "structure_relaxed_by_dft": {"cubic_cell_side_angstrom": 14.936, "positions_angstrom": {"S": [[0.509, 9.316, 3.715], [5.92, 14.616, 6.428], [8.105, 3.428, 11.661], [5.493, 9.349, 13.582], [2.872, 4.338, 8.614]], "Sb": [[7.763, 0.28, 2.055], [3.555, 13.722, 0.134], [10.541, 8.48, 9.553], [3.203, 1.4, 13.846], [5.259, 11.827, 11.904], [0.396, 7.061, 7.015], [11.537, 4.07, 4.679], [9.186, 14.468, 12.261], [11.943, 1.023, 7.387], [5.826, 0.969, 12.675], [5.229, 12.58, 4.189], [9.811, 10.574, 7.002], [4.342, 3.796, 10.519], [10.931, 6.432, 7.522], [14.768, 0.888, 0.302], [4.098, 6.508, 6.582], [9.984, 3.965, 13.176], [13.82, 2.946, 6.14], [8.189, 4.684, 2.309], [2.52, 6.76, 8.98], [14.173, 13.22, 10.581], [11.801, 14.89, 10.14], [3.511, 8.034, 14.69], [1.829, 0.56, 3.715], [4.074, 3.107, 1.113], [8.376, 14.763, 6.54], [2.324, 7.737, 3.223], [0.001, 6.687, 11.945], [8.115, 1.383, 9.022], [12.362, 11.562, 9.132], [12.188, 4.182, 11.356], [1.223, 9.983, 6.06], [8.224, 12.314, 8.786], [1.816, 5.499, 5.046], [5.478, 1.831, 5.208], [6.39, 10.558, 0.65], [10.617, 12.578, 1.25], [4.388, 10.029, 9.77], [8.28, 5.704, 5.861], [2.211, 8.601, 12.187], [13.405, 1.646, 11.814], [9.368, 7.785, 4.055], [4.914, 0.176, 2.749], [13.82, 8.667, 0.912], [2.762, 13.753, 7.791], [13.219, 6.303, 3.976], [12.488, 0.537, 2.115], [7.629, 9.715, 5.374], [4.535, 5.316, 14.014], [0.024, 14.716, 8.262], [11.802, 8.307, 5.556], [10.752, 11.959, 12.443], [10.943, 12.649, 5.28], [8.075, 5.386, 10.094]], "Te": [[9.656, 7.026, 11.892], [13.066, 8.672, 13.142], [3.953, 9.181, 5.651], [5.29, 14.325, 10.371], [6.315, 3.309, 8.083], [8.688, 1.764, 4.482], [5.763, 11.451, 7.668], [11.762, 6.883, 1.637], [13.462, 5.196, 8.165], [2.463, 12.767, 12.526], [13.369, 8.925, 9.609], [2.253, 4.568, 12.439], [6.236, 8.205, 2.195], [2.734, 1.723, 6.217], [13.671, 4.728, 13.738], [2.188, 12.716, 5.165], [13.954, 0.307, 4.52], [0.616, 2.031, 9.939], [10.325, 3.081, 8.423], [7.635, 6.652, 0.327], [7.311, 7.722, 7.635], [12.806, 12.851, 14.281], [7.042, 13.743, 14.192], [5.511, 6.357, 10.916], [8.098, 12.115, 3.355], [13.485, 12.094, 6.623], [10.604, 1.211, 14.003], [0.848, 6.603, 0.92], [3.923, 11.01, 2.138], [0.994, 13.455, 1.381], [7.159, 2.735, 0.514], [12.094, 11.148, 3.17], [1.099, 2.866, 2.022], [9.62, 10.46, 14.562], [8.016, 10.633, 11.004], [1.904, 11.196, 9.096], [11.958, 3.317, 1.964], [5.988, 5.144, 4.057], [0.498, 10.644, 13.152]]}}, "run_times": ["melt and quench on a learned NEP in LAMMPS, and an anneal on PET-MAD-S 1.6, 6 runs (98 to 102 atoms): 864 to 1,471 s each on 4 vCPUs (AMD EPYC).", "r²SCAN+rVV10 relaxation in VASP, 6 runs (98 to 102 atoms): 886 to 1,408 s each on 16 vCPUs (AMD EPYC, Intel Xeon).", "r²SCAN response to a field in VASP (98 atoms): 4,357 s on 16 vCPUs (AMD EPYC).", "r²SCAN+rVV10 force constants in VASP (98 atoms): 787 s on 16 vCPUs (AMD EPYC).", "r²SCAN+rVV10 elastic constants in VASP, 6 runs (98 to 102 atoms): 1,351 to 2,185 s each on 16 vCPUs (AMD EPYC).", "HSE06 levels in VASP, 4 runs (98 to 102 atoms): 201 to 314 s each on 16 vCPUs (AMD EPYC).", "r²SCAN optical spectrum in VASP, 4 runs (98 to 102 atoms): 816 to 1,234 s each on 16 vCPUs (AMD EPYC).", "r²SCAN response to a field in VASP, with no result, 3 runs: 115 to 261 s each on 16 vCPUs (AMD EPYC)."]}